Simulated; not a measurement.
{"formula": "Sc3Zr2Zn", "space_group": "P4/mmm", "property": "relaxed structure and formation energy", "method": {"name": "r²SCAN", "program": "dft", "known_error": "On alloys and other crystals with few anions or none in our tests, it missed measured formation enthalpies by 0.05 eV per atom and volumes by 1.5% on average. Its competing phases and elements may have used any of our builds. Put on one zero, their energies agreed within 0.13 meV per atom in nine of ten, but about one magnetic run in fifty ended in another state."}, "notes": ["A learned potential took the relaxation's first steps, and DFT finished it. No distortion of lower symmetry was looked for, except any that an order of spins or orbitals brings, so the crystal may be unstable against one.", "The hull is built from a list of measured and predicted phases of these elements, in the same method. Most of those were relaxed by a learned potential and then loosely by DFT, which in a few left the potential's cell as it was.", "In our tests the cohesive energies of 22 transition metals missed by 0.4 eV per atom on average, and a compound carries its elements' errors in proportion.", "The states at the Fermi level are averaged over about 0.1 eV.", "A label such as Sc1 counts that element's sites, in the structure's order.", "The formation energy is relative to hcp Sc (ferromagnetic in r²SCAN, unlike the real metal; the moments lower that metal by about 40 meV per Sc atom), ω-Zr (lower in r²SCAN than its usual form) and hcp Zn.", "Our list of phases has no other structure of this formula, so none was compared."], "caution": "Some of these results are doubtful; see the notes after them.", "values": {"formation_energy_eV_per_atom": -0.11, "energy_above_hull_meV_per_atom": 45, "cohesive_energy_eV_per_atom": 4.27, "band_gap_eV": 0.0, "states_at_fermi_level_per_eV_per_atom": 0.83, "unenhanced_sommerfeld_coefficient_mJ_per_K2_per_mol_of_atoms": 1.95, "density_g_per_cm3": 4.81, "volume_Å3_per_atom": 22.03, "magnetic_order": "antiferromagnetic", "kind_of_order_is_decided_in_this_method": true, "net_moment_μB_per_formula_unit": 0.0, "dimensions_of_bonding": 3, "is_polar": false, "nearest_neighbours_Å": {"Sc–Zn": 2.9, "Sc–Zr": 3.2, "Sc–Sc": 3.23}, "neighbours": {"Sc1": "4 Sc at 3.23 Å and 8 Zr at 3.24 Å [cuboctahedron]", "Sc2": "4 Zn at 2.90 Å, 4 Zr at 3.20 Å and 5 Sc (4 at 3.23 and 1 at 3.59 Å)", "Zr": "8 Sc (4 at 3.20 and 4 at 3.24 Å) and 4 Zr at 3.23 Å [cuboctahedron]", "Zn": "8 Sc at 2.90 Å and 4 Zn at 3.23 Å [distorted cuboctahedron]"}, "lowest_mixture_of_other_formulas": [{"formula": "Sc2Zn", "space_group": "Pnma", "share_of_atoms": 0.5, "formation_energy_eV_per_atom": -0.295, "structure_is_from": "OQMD"}, {"formula": "ScZr8", "space_group": "P6/mmm", "share_of_atoms": 0.375, "formation_energy_eV_per_atom": -0.02, "structure_is_by_analogy": true}, {"formula": "Sc", "share_of_atoms": 0.125}], "energy_above_that_mixture_meV_per_atom": 45}, "structure": {"cell": {"a": 3.227, "c": 12.688}, "sites": [["Sc", "1a", 0, 0, 0], ["Sc", "2g", 0, 0, 0.3583], ["Zr", "2h", 0.5, 0.5, 0.1816], ["Zn", "1d", 0.5, 0.5, 0.5]], "relaxed_in": "r²SCAN", "before_relaxation": {"source": "a calculated one from the Alexandria database", "space_group": "P4/mmm", "cell": {"a": 3.231, "c": 12.616}, "sites": [["Sc", "1a", 0, 0, 0], ["Sc", "2g", 0, 0, 0.3558], ["Zr", "2h", 0.5, 0.5, 0.181], ["Zn", "1d", 0.5, 0.5, 0.5]]}}, "notes_on_the_results": {"notes": ["Only some starts reach its moments, and DFT often gives such a metal moments that the real one lacks, so this one's may not be real."]}, "run_times": {"relaxation_and_ground_state": ["The learned potential PET-MAD, first guess at the structure, which DFT may not use (6 atoms): 12 s on 4 vCPUs (AMD EPYC).", "r²SCAN single point, 24 runs: from 6 s (6 atoms, 324 k-points, light settings) to 58 s (6 atoms, 676 k-points, spin-polarised) on 4 vCPUs (AMD EPYC), summing to 11 min.", "r²SCAN single point, 6 runs (12 atoms, spin-polarised): from 10 s (216 k-points, light settings) to 21 s (200 k-points, light settings) on 16 vCPUs (AMD EPYC), summing to 93 s.", "r²SCAN relaxation, 2 runs (6 atoms, 256 k-points, spin-polarised): 10 s (2 steps) and 17 s (4 steps) on 16 vCPUs (AMD EPYC).", "r²SCAN single point with band energies (12 atoms, 324 k-points, bands at 87 k-points, spin-polarised): 36 s on 16 vCPUs (AMD EPYC).", "Together these used 85 vCPU-minutes."]}}